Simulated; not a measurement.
{"formula": "MnNpO4(OH)2", "space_group": "P-1", "property": "band gap", "method": {"name": "HSE06, without phonons or spin–orbit coupling", "program": "dft", "known_error": "We have no test on such magnets, and in our tests on four magnetic dioxides of actinides HSE06 missed the measured gap by 0.3 eV on average."}, "notes": ["The least direct gap is taken within one spin.", "HSE06 can hold up moments and open a false gap in a compound that is really a metal, as many with one d electron or a mixed valence are.", "HSE06 with spin–orbit coupling isn't set up here for magnets.", "Spin–orbit coupling, which is left out, splits a partly filled f shell, and may change this gap markedly.", "Coordinates of k are in the reciprocal axes of the conventional cell.", "The remaining notes are on the crystal's structure and ground state.", "A partly filled 5f shell has several states in r²SCAN, and a calculation can end in one that is up to 0.1 eV per atom above the lowest, with another gap and another ranking of the magnetic orders.", "The ground state's moments on neptunium are the spins alone, without the orbital moments that spin–orbit coupling brings. The real moments on neptunium, and their order, may be quite different, or they may vanish.", "r²SCAN puts the filled 5f levels of neptunium too high and the empty ones too low, so the real gap may be much wider than r²SCAN's, as it was by 1.5 to 2 eV in our tests of three dioxides.", "The ground state's two gaps alone don't show whether spin–orbit coupling has inverted the bands.", "r²SCAN can choose the wrong magnetic order, or give one to a crystal that really has none."], "caution": "The crystal's structure or ground state is in some doubt; see the notes after the results.", "values": {"band_gap_eV": 2.1, "gap_type": "indirect", "valence_top_at": "zone-boundary point k = (0.5, 0, 0.5)", "conduction_bottom_at": "zone-boundary point k = (0, 0.5, 0)", "least_direct_gap_eV": 2.22, "least_direct_gap_at": "zone-boundary point k = (0.5, 0, 0.5)", "band_gap_with_spin_orbit_eV": null}, "structure": {"cell": {"a": 4.919, "b": 5.001, "c": 5.501, "alpha": 63.91, "beta": 66.19, "gamma": 65.98}, "sites": [["Mn", "1a", 0, 0, 0], ["Np", "1h", 0.5, 0.5, 0.5], ["O", "2i", 0.0681, 0.7761, 0.7679], ["O", "2i", 0.2707, 0.5808, 0.2685], ["O", "2i", 0.3584, 0.128, 0.7589], ["H", "2i", 0.1218, 0.2568, 0.213]], "relaxed_in": "r²SCAN", "starting_structure": "a calculated one from the Alexandria database"}, "ground_state": {"method": "r²SCAN", "program": "dft", "energy_above_hull_meV_per_atom": 120, "band_gap_eV": 0.21, "band_gap_with_spin_orbit_eV": 0.12, "magnetic_order": "ferromagnetic", "kind_of_order_is_decided_in_this_method": false}, "notes_on_the_results": {"notes": ["Both edges belong to the majority spin.", "The remaining notes are on the crystal's structure and ground state.", "The magnetic order is undecided, since the lowest states are too close to rank with confidence.", "The gap depends on the order: in r²SCAN and on the same k-points, another state, with opposed spins and no net moment, has a gap that is 0.14 eV wider."]}, "run_times": {"this_property": ["HSE06 single point with band energies, 2 runs (10 atoms, 80 k-points, bands at 4 k-points, spin-polarised): 2.0 to 3.6 min each on 16 vCPUs (Intel Xeon).", "PBEsol+U single point, 2 runs (10 atoms, 3×3×3 k-mesh, spin-polarised): 9 to 12 s each on 4 vCPUs (Intel Xeon).", "PBEsol+U search for the lowest filling of the orbitals (10 atoms, 3×3×3 k-mesh, spin-polarised, light settings): 10 s on 4 vCPUs (Intel Xeon).", "Together these used 91 vCPU-minutes."]}}